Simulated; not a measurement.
{"formula": "BiTa7O19", "space_group": "P-6c2", "property": "point defect", "of": {"defect": "O vacancy", "site": ["O", "4h", "1/3", "2/3", 0.1669]}, "method": {"name": "HSE06 supercell at one k-point, with the atoms held where r²SCAN left them after a search in PBEsol, and corrected for its size", "program": "VASP 6.6.1, with our DFT code for the band gap and the permittivities, and pydefect 0.10.1 for the correction", "known_error": "Seven anion vacancies' levels were 0.5 eV from measured ones on average."}, "notes": ["Charges from +2 to 0 were calculated, in a supercell of 162 atoms whose images lie 10.8 Å apart. There, at one mean-value k-point, away from Γ, VASP relaxed eight defect structures with PBEsol, and then, with r²SCAN, the best at each charge that the defect held. A relaxation stops, often at its first step in the second functional, once it is predicted to gain under 4 meV more in the first or 8 meV in the second, and that gain is counted. One that runs out of steps may have up to 50 meV left. The size correction (after Kumagai and Oba) uses a static permittivity of 40 to 75 by axis. Of three sites it is on the one that is lowest at a charge of +2, by 0.28 and 0.33 eV in PBEsol. Its other charges were started only there, and on another site its levels may differ. Of the five sites that O has, only three were calculated.", "The remaining notes are on the crystal's structure and ground state.", "With spin–orbit coupling a gap in r²SCAN is usually too narrow, so it needn't be nearer the real one than the gap without."], "caution": "Some of these results are doubtful; see the notes after them.", "values": {"host_band_gap_eV": 4.42, "stable_charges": [2, 1, 0], "further_charges_may_be_stable": true, "transition_levels": [{"charges": "+2/+1", "above_valence_band_eV": 3.25, "below_conduction_band_eV": 1.17}, {"charges": "+1/0", "above_valence_band_eV": 3.34, "below_conduction_band_eV": 1.08}]}, "structure": {"cell": {"a": 6.226, "c": 20.055}, "sites": [["Bi", "2a", 0, 0, 0], ["Ta", "2c", "1/3", "2/3", 0], ["Ta", "12l", 0.0266, 0.3341, 0.1564], ["O", "4g", 0, 0, 0.134], ["O", "4h", "1/3", "2/3", 0.1669], ["O", "6k", 0.0437, 0.2922, 0.25], ["O", "12l", 0.0991, 0.3832, 0.0571], ["O", "12l", 0.4209, 0.0875, 0.6537]], "relaxed_in": "r²SCAN", "starting_structure": "a measured one from the Crystallography Open Database"}, "ground_state": {"method": "r²SCAN", "program": "our DFT code", "energy_above_hull_meV_per_atom": 0, "magnetic_order": "none"}, "notes_on_the_results": {"notes": ["VASP then ran HSE06 on three of the defect's structures and on the perfect cell, with the atoms held. Those are the states that were stable in r²SCAN or might become so, and the hybrid hasn't tested any other charge. The valence-band top is the perfect cell's highest level, moved by r²SCAN's step from its k-point to the true top, and the gap of 4.4 eV is HSE06's by our DFT code. These values leave out spin–orbit coupling, which narrows the ground state's gap by 0.31 eV.", "As the Fermi level rises through the gap, the defect's charge goes from +2 to +1, then 0. (+2/+1) lies 3.25 eV above the valence-band top and 1.17 eV below the conduction-band bottom. (+1/0) lies 3.34 eV above the valence-band top and 1.08 eV below the conduction-band bottom. No negative state was found to be stable in the gap.", "Counting from the valence-band top, the study from r²SCAN's energies, in the same gap, has (+2/+1) at 3.13 eV; (+1/0) at 3.22 eV.", "At a charge of +2, its 3 nearest Ta (at first 2.01 Å away) move about 0.1 Å outwards, and its 3 nearest O (at first 2.41 Å away) move about 0.35 Å inwards. At a charge of +1, with one unpaired electron and 83% of the atoms' spin on three Ta, its 3 nearest Ta (at first 2.01 Å away) move by under 0.05 Å on average, and its 3 nearest O (at first 2.41 Å away) move about 0.25 Å inwards. At a charge of 0, its 3 nearest Ta (at first 2.01 Å away) move about 0.1 Å inwards, and its 3 nearest O (at first 2.41 Å away) move about 0.2 Å inwards.", "No run was made at a negative charge, since the search stops where PBEsol shows no level of the defect's own for more electrons, so such a state isn't ruled out.", "The charge +1 is stable by only 0.04 eV, which is within this method's error, so it may not be stable at all. In such a compound of Bi and Ta, HSE06's gap may be too wide as well as too narrow, and the levels' depths err with it.", "The remaining notes are on the crystal's structure and ground state.", "The ground state's band edges weren't searched for again with spin–orbit coupling, so its gap with that may be too wide.", "Without spin–orbit coupling, a wide gap in r²SCAN of an oxide of Bi is typically within about 10% of the measured edge of absorption."]}, "run_times": {"this_property": ["Our DFT code, r²SCAN single point (54 atoms, 32 k-points): 49 s on 4 vCPUs (AMD EPYC).", "Our DFT code, HSE06 single point with band energies (54 atoms, 9 k-points, bands at 1 k-point): 3.2 min on 16 vCPUs (AMD EPYC).", "Our DFT code, r²SCAN single point with band energies (54 atoms, 50 k-points, bands at 4 k-points): 45 s on 4 vCPUs (Intel Xeon 6975P-C).", "Our DFT code, r²SCAN DFPT Γ-point phonons, permittivity and Born charges with their ground state (54 atoms, 32 k-points, further k-points of its own for the field's response): 8.1 min on 16 vCPUs (AMD EPYC).", "pydefect, finite-size charge corrections, 10 runs: 2 to 5 s each on 4 vCPUs, summing to 29 s.", "Its runs, timed or not, include those on the perfect crystal, and the semilocal search for the defect's structures."]}}